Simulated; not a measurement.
{"formula": "Ti2Nb2Co", "space_group": "I4/mmm", "property": "Bader charges", "method": {"name": "r²SCAN, with Bader's analysis of the density", "program": "our DFT code", "known_error": "In our tests on over 100 crystals, our DFT code's and VASP's mean charges of an element differed by 0.01 e in the median, and by about 0.3 e at most, in perchlorates, where our DFT code's match a calculation with all the electrons."}, "notes": ["A Bader charge is not an oxidation state: in a salt it's usually smaller, and in an alloy it also counts how the atoms share the space.", "Our own script averages the atoms' charges, and gives any maximum of the density on a bond between two like atoms of a non-metal or metalloid to those atoms.", "Electrons between the atoms, as in an electride, count as an atom's unless the density has a maximum there.", "The remaining notes are on the crystal's structure and ground state.", "r²SCAN puts the magnetic metals Cr, Fe and Co too low in energy beside many of their compounds, so one that has been made can seem unstable, most of all where that element is among its competing phases.", "r²SCAN can give a metal moments that are too large, or that the real one lacks, and can choose the wrong order."], "structure": {"cell": {"a": 3.156, "c": 15.981}, "sites": [["Ti", "4e", 0, 0, 0.4094], ["Nb", "4e", 0, 0, 0.1984], ["Co", "2a", 0, 0, 0]], "relaxed_in": "r²SCAN", "starting_structure": "a calculated one from the Alexandria database"}, "values": {"mean_charges_e": {"Ti": 1.06, "Nb": -0.37, "Co": -1.38}, "mean_basin_volumes_Å3": {"Ti": 11.4, "Nb": 19.1, "Co": 18.6}}, "ground_state": {"method": "r²SCAN", "program": "our DFT code", "energy_above_hull_meV_per_atom": 62, "magnetic_order": "antiferromagnetic"}, "run_times": {"this_property": ["Our DFT code, r²SCAN single point with Bader charges (10 atoms, 576 k-points, spin-polarised): 31 s on 16 vCPUs (Intel Xeon)."]}}